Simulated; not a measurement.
{"formula": "NbPt9In2", "space_group": "P4/mmm", "property": "optical response and colour of a metal", "method": {"name": "r²SCAN", "program": "dft", "known_error": "In our tests on 21 metals, its reflectance near 633 nm missed the measured one by 4 percentage points in the median, but by 19 to 28 in copper, TiN and AuAl₂, and in an earlier test by 38 in VN."}, "notes": ["The spectrum is that of independent particles, without local fields or spin–orbit coupling. The free electrons' damping isn't calculated, but taken as 0.1 eV. The transitions between bands are smeared by 0.1 eV, and their lifetimes, which would smooth peaks and dips, are left out.", "A reflectance is a flat surface's at normal incidence, and the colour is that of its mirror reflection in daylight. They and ε are means over polarisations. The film is free-standing and has that mean ε, and the sunlight is AM1.5G. The sphere is far smaller than the wavelength, and a value for a range is a mean over photon energy.", "The lowest plasmon is taken as the first energy at which ε₁ rises through zero with an ε₂ under 2, or under 5 if that zero is sharp. The strongest peak of energy loss can lie far higher. Over 8 eV ε₁ often grazes zero, so the plasmon can be many eV wide, and another zero could have counted. Its energy hasn't been tested against measurement."], "structure": {"cell": {"a": 4.003, "c": 11.98}, "sites": [["Nb", "1a", 0, 0, 0], ["Pt", "1c", 0.5, 0.5, 0], ["Pt", "2e", 0, 0.5, 0.5], ["Pt", "2h", 0.5, 0.5, 0.3299], ["Pt", "4i", 0, 0.5, 0.1586], ["In", "2g", 0, 0, 0.3348]], "relaxed_in": "r²SCAN", "starting_structure": "a calculated one from the Alexandria database"}, "values": {"unscreened_plasma_energy_of_free_electrons_eV": 2.85, "polarisation_of_plasmon_and_onset": "none, as they are those of the mean ε", "lowest_plasmon_eV": 23.22, "interband_onset_eV": null, "reflectance_percent": {"450 nm": 61, "550 nm": 65, "633 nm": 63, "650 nm": 62}, "permittivity_at_633_nm": {"ε1": 8.7, "ε2": 43}, "interband_ε2": {"0.5 eV": 24, "0.75 eV": 38, "1 eV": 41, "1.25 eV": 37, "1.5 eV": 42, "2 eV": 44, "3 eV": 20, "5 eV": 6.8}, "colour_CIELAB": {"L*": 84, "a*": -2, "b*": 3, "C*": 4}, "sunlight_absorbed_by_an_opaque_piece_percent": 39, "daylight_through_a_10_nm_film_percent": 10, "width_of_hyperbolic_range_eV": 0.0, "absorption_of_a_small_sphere_in_water_um2_per_um3": {"400 to 700 nm": 9.5, "700 to 1350 nm": 2.6}, "mean_interband_ε2_from_800_to_2500_nm": 38}, "ground_state": {"method": "r²SCAN", "program": "dft", "energy_above_hull_meV_per_atom": 0, "magnetic_order": "none"}, "notes_on_the_results": {"notes": ["The free electrons' plasma energy is 2.85 eV (2.9 across c and 2.8 along c). The mean ε₁ first rises through zero at 0.38 eV, but with an ε₂ of 36 that is too damped to count as a plasmon. The lowest zero that is sharp, or has little loss, is the plasmon at 23.22 eV.", "Up to 8 eV, the mean ε₂ of the transitions between bands has local peaks of 45 at 0.9 eV and 44 at 1.6 eV. It is already over 1 at 0.3 eV, the lowest energy that is looked at, so no onset is given. A clear window, in which it stays under 1 just above the plasmon, is looked for only where the plasmon lies under 5 eV.", "At 633 nm, depending on the polarisation, it reflects 64% across c and 60% along c, a contrast of 4 points.", "The absorption of a small sphere of it in water has no strong, clear peak between 0.5 and 5 eV, but rises to 74 μm² per μm³ by 5 eV. The sphere's plasmon needs ε₁ near −3.5 and a small ε₂.", "From 3.45 eV to 3.56 eV, ε₁ is negative for one polarisation and positive for another, and that is the widest of several such stretches. But to count as hyperbolic it has to be larger in size than ε₂ in both, and no such range is 0.05 eV wide. Within that stretch it comes nearest at 3.52 eV, where ε is −5.9 + 15i across c and 0.22 + 18i along c."]}, "run_times": {"this_property": ["r²SCAN single point with independent-particle optics (12 atoms, 324 k-points, 162-point k-mesh for the optics, 211 bands, k·p interpolation between the k-points): 5.7 min on 4 vCPUs (Intel Xeon)."]}}